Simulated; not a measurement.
{"formula": "C18H12CuN6S4", "space_group": "P-1", "property": "refractive index and optical absorption", "method": {"name": "r²SCAN+rVV10 by independent particles, moved to HSE06's gap, without excitons, local fields, phonons or spin–orbit coupling", "program": "dft", "known_error": "We have no test on magnets, and in our tests on 54 other crystals with direct gaps over 1.2 eV, it missed the refractive index measured below the gap by 3% on average."}, "notes": ["In a magnet one shift for all transitions is crude, and those within an ion's own shell, which colour many such crystals, are missing. Local fields, which are strong in a molecule or a molecular ion, would lower the index most along its bonds, and can halve the birefringence.", "The onsets share the error of HSE06's gap. In our tests on 44 magnetic insulators of 3d metals, HSE06 missed the measured gap, mostly an edge of absorption, by 0.7 eV on average, and was usually too wide.", "Coordinates of k are in the reciprocal axes of the conventional cell.", "The remaining notes are on the crystal's structure and ground state.", "Without a U, the gap in r²SCAN+rVV10 of a compound with moments on an open d shell can be several times too narrow.", "r²SCAN+rVV10 can choose the wrong magnetic order, or give one to a crystal that really has none."], "caution": "Some of these results are doubtful; see the notes after them.", "values": {"refractive_index_at_long_wavelengths": 1.97, "electronic_permittivity": 3.89, "refractive_index_at_589_nm": 2.0, "refractive_index_at_589_nm_by_polarisation": {"at 35° from a": 1.64, "at 55° from b": 1.99, "at 19° from c": 2.33}, "birefringence_at_long_wavelengths": 0.404, "birefringence_at_589_nm": 0.69, "abbe_number": null, "onset_of_direct_absorption_at_1_per_μm_eV": 2.05, "onset_above_band_gap_eV": 0.1, "onset_of_direct_absorption_at_10_per_μm_eV": 2.81, "direct_absorption_at_589_nm_per_μm": 3.5, "efficiency_of_an_ideal_solar_cell_0.5_μm_thick_by_direct_absorption_percent": 10.5}, "structure": {"cell": {"a": 7.424, "b": 8.954, "c": 9.211, "alpha": 115.76, "beta": 95.1, "gamma": 108.2}, "sites": [["Cu", "1a", 0, 0, 0], ["C", "2i", 0.1551, 0.4848, 0.27], ["C", "2i", 0.1741, 0.7729, 0.4631], ["C", "2i", 0.2223, 0.4592, 0.3983], ["C", "2i", 0.2428, 0.7534, 0.5951], ["C", "2i", 0.263, 0.1911, 0.8342], ["C", "2i", 0.2669, 0.5949, 0.562], ["C", "2i", 0.3227, 0.2566, 0.7249], ["C", "2i", 0.3988, 0.2057, 0.9576], ["C", "2i", 0.3991, 0.6982, 0.0147], ["N", "2i", 0.1328, 0.6391, 0.3063], ["N", "2i", 0.2331, 0.6153, 0.989], ["N", "2i", 0.3646, 0.3025, 0.6281], ["H", "2i", 0.0829, 0.6554, 0.2091], ["H", "2i", 0.117, 0.3877, 0.1385], ["H", "2i", 0.1488, 0.8899, 0.4753], ["H", "2i", 0.2412, 0.3355, 0.3705], ["H", "2i", 0.2762, 0.8602, 0.7219], ["H", "2i", 0.3212, 0.576, 0.6632], ["S", "2i", 0.0129, 0.0826, 0.7992], ["S", "2i", 0.3307, 0.1092, 0.081]], "relaxed_in": "r²SCAN+rVV10", "starting_structure": "a measured one from the Crystallography Open Database"}, "ground_state": {"method": "r²SCAN+rVV10", "program": "dft", "energy_above_hull_meV_per_atom": 289, "magnetic_order": "ferromagnetic", "kind_of_order_is_decided_in_this_method": false}, "notes_on_the_results": {"notes": ["Every transition is moved up by 0.96 eV, which makes the least direct gap 2.05 eV, as in HSE06. The band gap in HSE06 is 1.94 eV, and without a phonon or the flip of a spin nothing is absorbed between the two.", "The transition across r²SCAN+rVV10's least direct gap, at a point near k = (0.21, −0.6, 0.12), is weak: its Kane energy 2|p|²/m is 0.03 eV, as a mean over polarisations. The first transition at that point whose mean Kane energy is 1 eV or more lies 1.76 eV higher.", "Some polarisation reaches 1 per μm at 2.05 eV, but from 2.16 to 2.51 eV none does, and only at 2.82 eV do they all. The first polarisation lies at 3° from a and the last at 19° from b, 85° apart. In between, the strongest absorption falls back to 0.00 per μm, at 2.29 eV.", "Up to 9 eV, the mean ε₂, smoothed by 0.1 eV, has 7 peaks, of which the lowest in energy and the most prominent are 2.0 at 3.0 eV, 3.8 at 3.8 eV, 4.4 at 6.4 eV and 4.0 at 8.1 eV.", "Light of 589 nm lies above the direct gap, so the index there is the real part of a complex one, which we haven't tested and which can change fast with the wavelength. The mean index rises by 0.1744 from 656 to 486 nm, for an Abbe number of 5.7, which doesn't count, since the crystal absorbs at or near those wavelengths.", "Sunlight (AM1.5G) offers 15.9 mA/cm² above the band gap of 1.94 eV, of which a film 500 nm thick on a mirror, with no reflection at its front, absorbs 7.0 by direct transitions. With only the radiative loss of a perfect absorber with that gap, a film's efficiency would be 10.5%.", "A weaker band lies below the main absorption, and the onset at 1 per μm may be either's.", "The remaining notes are on the crystal's structure and ground state.", "The magnetic order is undecided, since the lowest states are too close to rank with confidence. The spins lie 7.4 Å or more apart and hardly couple, so they would be paramagnetic at all but the lowest temperatures."]}, "run_times": {"this_property": ["HSE06 single point with band energies (41 atoms, 3×3×3 k-mesh, bands at 9 k-points, spin-polarised): 48 s on 32 vCPUs (AMD EPYC).", "r²SCAN+rVV10 single point with independent-particle optics (41 atoms, 80 k-points, 192 bands, k·p interpolation between the k-points, spin-polarised): 87 s on 16 vCPUs (AMD EPYC).", "r²SCAN+rVV10 single point with independent-particle optics (41 atoms, 80 k-points, 1 k-point for the optics, 51 empty bands, spin-polarised): 93 s on 16 vCPUs (AMD EPYC).", "Together these used 74 vCPU-minutes."]}}